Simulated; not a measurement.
{"property": "binding energies and charge levels of a defect pair", "host": "α-quartz SiO₂", "formula": "SiO2", "space_group": "P3_221", "defect": "Hf on a site of Si next to an interstitial Na", "symbol": "Hf_Si–Na_i", "method": "The defects' values and the gaps are calculated by DFT, and not measured. The main ones are the hybrid HSE06's, with PBE0's and r²SCAN's beside them where those were obtained. The program is the DFT code, a plane-wave PAW code, at 420 eV, with one mean-value k-point in each supercell. In every functional the cell is held at r²SCAN's lattice, and the host's sites and the distances between them are r²SCAN's. At each charge r²SCAN relaxed many starts in the small cell (sites, bonds made or broken, spins and random moves), and the best of those in the main cell. HSE06 then relaxed the best few at the charges that might be stable, with further starts where a carrier might settle on one atom. PBE0, whose gap is wider, relaxed HSE06's lowest states again. Charged cells have Kumagai and Oba's correction (Phys. Rev. B 89, 195205), by our own code, with the static permittivity. Band edges are the perfect crystal's in the same functional, a hybrid's from a coarse mesh plus r²SCAN's change to a fine one, and they aren't shifted to the measured gap. As a check of the size, r²SCAN's lowest structures were relaxed again in the large cell. There is no spin–orbit coupling, dispersion term or vibrational energy. Each run's spin is collinear and fixed. Open shells with no net spin were tried only on dangling bonds in a covalent crystal, or where some moments had turned over by themselves. Holes on separate anions were mostly tried only with parallel spins, so their net spin is undecided.", "known_error": "Against 60 measured levels of pairs, most of them in Si and none a deep one in an oxide, this method's HSE06 missed by 0.09 eV on average and by at most 0.42, so close levels or spins may be in the wrong order, and 14 of the 60 came out metastable or at or beyond a band's edge. Against 18 measured binding energies HSE06 missed by 0.21 eV on average and by at most 0.74, nearly always binding too strongly. Other functionals' values weren't checked against measurements. Levels in wide-gap oxides and nitrides are probably less sure, since they move with the share of exact exchange. The large cell moved about 95% of r²SCAN's levels and bindings by 0.09 eV or less, though it tends to move a layered host's further. Searching 61 defects again, with three times the random moves, found a lower state in HSE06 for 5 of them, by 0.2 to 0.5 eV, and at 7 of 183 stable charges.", "definitions": "The two parts are nearest neighbours of their kinds of site, and an interstitial lies beside its partner or on an atom beside it. A binding energy is the separate parts' energy less the pair's, so it's positive where they attract. At a fixed charge the parts share it in the cheapest way that their counted states allow, which may leave a hole (h⁺) or an electron (e⁻) to the crystal. At a given Fermi level each has its own stable charge, and electrons come and go at that level. A neutral defect is the lowest of its neutral state and its charged ones with their carriers given to the crystal, at the band's edge or self-trapped. Each charge has the lowest sites, shape and spin that were found for it, so a level may join states on unlike sites. Levels are thermodynamic. Stable charges, structures and unlabelled values are HSE06's. A level at or just beyond an edge is of a localised state, and may lie inside the real gap, above all where HSE06's is too narrow. Another functional's values are for the same charges, from its own valence band, and may lie outside its own gap. They're left out where no such state was obtained in it, or its lowest isn't counted. A state isn't counted if a carrier has over 30% of its weight spread on the far half of the atoms, so shallow, hydrogen-like levels are missing, and such a donor or acceptor shows as charged across the gap. Nor is one in which the host breaks down at an extreme charge, by joining its anions with more holes than the parts bring or by further atoms leaving their sites, though most that have a milder charge's shape do count, as do most pairs with v_O at +2. Such states weren't searched in full. A state's energy is its cell's less the perfect cell's, with its electrons exchanged at the valence band's top and no reservoir for its atoms. Its nearest atoms are in Å from its middle. An atom's moment is the spin in its share of the cell, which can be a neighbour's dangling bond's. A small v is a vacancy.", "notes_with_values_in_HSE06_unless_they_name_another_method": ["Some of these results are doubtful; see the notes after them."], "band_gap_eV": {"HSE06": 7.78, "PBE0": 8.55, "r2SCAN": 6.6}, "binding_energies": {"at_fixed_charge": [{"reaction": "Hf_Si(0) + Na_i(+1) → Hf_Si–Na_i(+1)", "binding_eV": {"HSE06": 0.21, "PBE0": 0.21, "r2SCAN": 0.21, "r2SCAN_in_the_large_cell": 0.23}}, {"reaction": "Hf_Si(0) + Na_i(-1) → Hf_Si–Na_i(-1)", "binding_eV": {"HSE06": 1.12, "PBE0": 1.13, "r2SCAN": 1.09, "r2SCAN_in_the_large_cell": 0.98}}], "by_fermi_level_in_HSE06": [{"fermi_level": "the valence band's top", "reaction": "Hf_Si(0) + Na_i(+1) → Hf_Si–Na_i(+1)", "binding_eV": {"HSE06": 0.21}}, {"fermi_level": "mid-gap", "reaction": "Hf_Si(0) + Na_i(+1) → Hf_Si–Na_i(+1)", "binding_eV": {"HSE06": 0.21}}, {"fermi_level": "the conduction band's bottom", "reaction": "Hf_Si(0) + Na_i(-1) → Hf_Si–Na_i(-1)", "binding_eV": {"HSE06": 1.12}}], "between_neutral_defects_in_HSE06": {"binding_eV": {"HSE06": 0.77}, "with_their_carriers_in_the_crystal": []}}, "stable_charges_in_HSE06": [1, -1], "charge_transition_levels": [{"transition": "(+1/-1)", "above_valence_band_eV": {"HSE06": 6.32, "PBE0": 6.71, "r2SCAN": 5.45, "r2SCAN_in_the_large_cell": 5.5}, "below_conduction_band_in_HSE06_eV": 1.46}], "levels_of_metastable_charges_between": [{"transition": "(+1/0)", "above_valence_band_eV": {"HSE06": 6.83, "r2SCAN": 5.89}, "below_conduction_band_in_HSE06_eV": 0.95}, {"transition": "(0/-1)", "above_valence_band_eV": {"HSE06": 5.82, "r2SCAN": 5.02}, "below_conduction_band_in_HSE06_eV": 1.97}], "parts_alone": {"Hf_Si": {"stable_charges_in_HSE06": [0], "charge_transition_levels": [], "levels_at_or_just_beyond_an_edge_in_HSE06": [{"transition": "(0/-1)", "above_valence_band_eV": {"HSE06": 7.77, "PBE0": 8.18, "r2SCAN": 6.81, "r2SCAN_in_the_large_cell": 6.85}, "below_conduction_band_in_HSE06_eV": 0.01, "below_conduction_band_in_PBE0_eV": 0.37}]}, "Na_i": {"stable_charges_in_HSE06": [1, -1], "charge_transition_levels": [{"transition": "(+1/-1)", "above_valence_band_eV": {"HSE06": 6.78, "PBE0": 7.18, "r2SCAN": 5.89, "r2SCAN_in_the_large_cell": 5.88}, "below_conduction_band_in_HSE06_eV": 1.0}], "levels_of_metastable_charges_between": [{"transition": "(+1/0)", "above_valence_band_eV": {"HSE06": 7.39, "r2SCAN": 6.42}, "below_conduction_band_in_HSE06_eV": 0.39}, {"transition": "(0/-1)", "above_valence_band_eV": {"HSE06": 6.17, "r2SCAN": 5.37}, "below_conduction_band_in_HSE06_eV": 1.62}]}}, "states": [{"method": "HSE06", "charge": 1, "stable_for_fermi_levels_eV": [0.0, 6.32], "net_spin_μB": 0, "structure": "One Hf lies on a 4-fold site of Si, with 4 O at 1.91 to 1.95 Å. One Na lies between the sites, with 6 O at 2.22 to 2.49 Å and 1 Si at 2.81 Å. Those two atoms are 3.60 Å apart.", "energy_eV": {"HSE06": -16577.409}, "of_which_Kumagai_Oba_correction_eV": 0.628, "nearest_atoms": ["Hf 0.99 0.03 1.50", "Na -0.99 -0.03 -1.50", "O 2.13 -0.67 2.86", "O -0.03 1.48 2.23", "O 2.11 0.75 0.12", "O -0.13 -1.22 0.51", "O -0.72 2.08 -0.89", "O -0.87 -2.25 -1.69"], "next_state_found": {"method": "HSE06", "higher_by_eV": {"HSE06": 0.05}, "net_spin_μB": 0, "structure": "One Na lies between the sites, with 6 O at 2.17 to 2.59 Å. One Hf lies on a 4-fold site of Si, with 4 O at 1.91 to 1.97 Å. Those two atoms are 4.00 Å apart."}}, {"method": "HSE06", "charge": 0, "stable_for_fermi_levels_eV": null, "net_spin_μB": 1, "structure": "One Hf lies 0.49 Å from a 4-fold site of Si, with 4 O at 1.95 to 2.04 Å. One Na lies between the sites, with 6 O at 2.12 to 2.47 Å. Those two atoms are 3.20 Å apart. Its largest moments, in μB, are 0.58 on Hf.", "energy_eV": {"HSE06": -16570.581}, "of_which_Kumagai_Oba_correction_eV": 0}, {"method": "HSE06", "charge": -1, "stable_for_fermi_levels_eV": [6.32, 7.78], "net_spin_μB": 0, "structure": "One O lies between the sites, with 1 Si at 1.72 Å and 1 Hf at 1.88 Å. One Hf lies 0.76 Å from a 4-fold site of Si, with 4 O at 1.88 to 2.14 Å. One Na lies between the sites, with 4 O at 2.14 to 2.35 Å. A 2-fold site of O is empty, 1.81 Å from the O, 1.09 Å from the Hf and 3.72 Å from the Na.", "energy_eV": {"HSE06": -16564.765}, "of_which_Kumagai_Oba_correction_eV": 0.026, "nearest_atoms": ["O -1.78 -0.62 0.58", "Hf -0.36 0.36 -0.14", "Na 2.73 0.76 0.33", "Si -0.62 -1.56 -2.02", "Si -2.98 -1.31 1.60", "O -0.90 2.20 0.37", "O 1.03 -0.23 1.16", "O 1.25 1.26 -1.24", "O 4.59 1.90 0.48"], "next_state_found": {"method": "HSE06", "higher_by_eV": {"HSE06": 0.09}, "net_spin_μB": 0, "structure": "One O lies between the sites, with 1 Si at 1.71 Å and 1 Hf at 1.88 Å. One Hf lies 0.78 Å from a 4-fold site of Si, with 4 O at 1.88 to 2.12 Å. One Na lies between the sites, with 6 O at 2.15 to 2.65 Å and 1 Si at 2.77 Å. A 2-fold site of O is empty, 1.74 Å from the O, 1.00 Å from the Hf and 3.78 Å from the Na."}}], "search": {"charges_tried": [-3, -2, -1, 0, 1], "r2SCAN_relaxations_in_the_small_cell": 292, "r2SCAN_relaxations_in_the_main_cell": 38, "HSE06_relaxations": 17}, "host_crystal": {"lattice": "relaxed in r²SCAN", "primitive_cell_Å": ["4.9208 0.0000 0.0000", "-2.4604 4.2615 0.0000", "0.0000 0.0000 5.4165"], "atoms_Å": ["Si 2.3079 0.0000 3.6110", "Si -1.1539 1.9987 1.8055", "Si 1.3064 2.2628 0.0000", "O -1.0889 3.1153 2.9720", "O 0.3069 1.7608 1.1665", "O 0.7820 3.6469 4.7775", "O 3.2424 0.6146 2.4444", "O 1.3715 1.1462 4.2499", "O 2.7673 2.5007 0.6389"], "static_permittivity_in_r2SCAN_xx_yy_zz": [4.4, 4.4, 4.6], "supercells": {"small": {"atoms": 72, "nearest_image_Å": 10.1}, "main": {"atoms": 144, "nearest_image_Å": 13, "matrix": [[-2, 1, 0], [-2, -3, 0], [2, 1, 2]], "k_point": [0.23, -0.23, -0.25]}, "large": {"atoms": 288, "nearest_image_Å": 16.9}}}, "notes_on_the_results": {"notes_with_values_in_HSE06_unless_they_name_another_method": ["Hf_Si–Na_i(-1) has more of the host's atoms off their sites than at +1, so its further carriers may be held by the rearranged host as much as by the defect.", "Hf_Si(-2) has a state in which atoms of the host have left their sites to take the further electrons, which isn't counted. It would lie under the more positive charges for a Fermi level above 7.18 eV.", "Na_i(-1) has more of the host's atoms off their sites than at +1, so its further carriers may be held by the rearranged host as much as by the defect."]}, "run_times": ["search of many r²SCAN relaxations, four at a time, in the small cell, 8 runs (72 to 73 atoms): 669 to 1,561 s each on 16 vCPUs (AMD EPYC).", "r²SCAN relaxation, in the main cell, 39 runs: 29 to 381 s each on 8 vCPUs (AMD EPYC, Intel Xeon).", "HSE06 band edges, in the primitive cell (9 atoms): 14 s on 32 vCPUs (AMD EPYC).", "r²SCAN band edges, in the primitive cell, 2 runs (9 atoms): 5 to 16 s each on 32 vCPUs (AMD EPYC).", "HSE06 relaxation, in the main cell, 18 runs: 5 to 21 s each on one H100.", "r²SCAN relaxation, in the large cell: 27 s on 32 vCPUs (AMD EPYC).", "r²SCAN relaxation, in the large cell, 2 runs: 5 to 7 s each on one H100.", "PBE0 relaxation, in the main cell, 3 runs: 5 to 6 s each on one H100.", "PBE0 band edges, in the primitive cell (9 atoms): 12 s on 32 vCPUs (AMD EPYC)."]}